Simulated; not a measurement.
{"formula": "V3CrIr4", "space_group": "Cmmm", "property": "magnetic ground state among collinear orders", "method": {"name": "r²SCAN", "program": "dft", "known_error": "On metals of V to Ni other than oxides and halides in our tests, it told rightly whether a magnet has a net moment or is an antiferromagnet in 82 of 96, made strong magnets' net moments 14% too large on average, and gave moments to 13 of 22 that have no magnetic order. Its competing phases and elements may have used any of our builds. Put on one zero, their energies agreed within 0.13 meV per atom in nine of ten, but about one magnetic run in fifty ended in another state."}, "notes": ["The moments are spins alone, and a site's is that within a sphere whose radius is about 0.4 of its atom's shortest bond.", "A label such as V1 counts that element's sites, in the structure's order.", "The values with spin–orbit coupling rest on a further run, with no atom moved and the spins started along c. All the others leave it out.", "The polarisation is averaged over about 0.1 eV.", "Moments that are too large can reverse the polarisation's sign, as they do in iron.", "r²SCAN puts the magnetic metals Cr, Fe and Co too low in energy beside many of their compounds, so one that has been made can seem unstable, most of all where that element is among its competing phases.", "In our tests r²SCAN made most magnetic metals' net moments too large, a few by over half. A weak moment can be several times too large, and even a large one may not be real."], "caution": "Some of these results are doubtful; see the notes after them.", "structure": {"cell": {"a": 7.184, "b": 7.777, "c": 3.918}, "sites": [["V", "2a", 0, 0, 0], ["V", "4j", 0, 0.2755, 0.5], ["Cr", "2b", 0.5, 0, 0], ["Ir", "4e", 0.25, 0.25, 0], ["Ir", "4h", 0.2309, 0, 0.5]], "relaxed_in": "r²SCAN", "starting_structure": "a calculated one, made by putting other elements into a structure from the Materials Project or the Crystallography Open Database and relaxing it with the learned potential PET-OMat"}, "values": {"magnetic_order": "ferrimagnetic", "kind_of_order_is_decided_in_this_method": true, "net_moment_μB_per_formula_unit": 0.22, "magnetisation_T": 0.023, "site_moments_μB": {"V1": 0.55, "V2": 0.91, "Cr": -2.23, "Ir2": -0.04}, "spin_polarisation_at_fermi_level_percent": 12, "with_spin_orbit": {"sizes_of_spin_moments_μB": {"V": {"from": 0.47, "to": 0.87}, "Cr": 2.24}, "net_spin_moment_μB_per_formula_unit": 0.04}, "without_it_on_the_same_k_points": {"sizes_of_spin_moments_μB": {"V": {"from": 0.49, "to": 0.88}, "Cr": 2.24}, "net_spin_moment_μB_per_formula_unit": 0.07}, "list_of_orders": [{"order": "the ground state's order (spins opposed in all of the Cr–V2 pairs at 2.63 Å, all of the Cr–V1 pairs at 3.60 Å, none of the V2–V2 pairs at 3.62 Å and none of the V1–V1 pairs at 3.92 Å)", "energy_meV_per_magnetic_atom": 0}, {"order": "spins opposed in all of the Cr–V2 pairs at 2.63 Å, none of the Cr–V1 pairs at 3.60 Å, all of the V2–V2 pairs at 3.62 Å and none of the V1–V1 pairs at 3.92 Å", "energy_meV_per_magnetic_atom": 9.7}, {"order": "spins opposed in all of the Cr–V2 pairs at 2.63 Å and half of the V2–V2 pairs at 3.62 Å (0.9 μB on only 2/3 of the V)", "energy_meV_per_magnetic_atom": 15.3}]}, "ground_state": {"method": "r²SCAN", "program": "dft", "energy_above_hull_meV_per_atom": 24}, "notes_on_the_results": {"notes": ["By their coarse meshes of k-points, the list's energies can be several meV off.", "Spins are opposed in all of the Cr–V2 pairs at 2.62 Å and in none of the V1–V2 pairs at 2.90 Å.", "This is the lowest state found from 14 collinear starts. The list's distances and energies, per V or Cr atom, are from rougher runs with fewer k-points, on the structure relaxed from parallel spins. Some spins of a parallel start turned over by themselves, so there is no relaxed parallel state to compare with. The list leaves out further states, from +49 up."]}}